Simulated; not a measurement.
{"formula": "Ce(HPO3)2", "space_group": "P-3m1", "property": "relaxed structure and formation energy", "method": {"name": "r²SCAN+rVV10", "program": "dft", "known_error": "On layered crystals in our tests, it missed measured formation enthalpies by 0.08 eV per atom and volumes by 1.9% on average."}, "notes": ["The hull is built from a list of measured and predicted phases of these elements, in the same method. Most of those were relaxed by a learned potential and then loosely by DFT, which in a few left the potential's cell as it was.", "The formation energy is relative to fcc Ce, H₂ molecules, black P (measured enthalpies usually start from red P or else from white P, which lies higher) and O₂ molecules.", "Our list of phases has no other structure of this formula, so none was compared.", "The gap in r²SCAN+rVV10 is typically 20 to 30% too narrow, by our tests."], "structure": {"cell": {"a": 5.748, "c": 5.186}, "sites": [["Ce", "1a", 0, 0, 0], ["H", "2d", "1/3", "2/3", 0.4056], ["P", "2d", "1/3", "2/3", 0.6755], ["O", "6i", 0.1867, 0.8133, 0.7616]], "relaxed_in": "r²SCAN+rVV10", "before_relaxation": {"source": "a measured one from the Crystallography Open Database", "space_group": "P-3m1", "cell": {"a": 5.686, "c": 5.61}, "sites": [["Ce", "1a", 0, 0, 0], ["H", "2d", "1/3", "2/3", 0.441], ["P", "2d", "1/3", "2/3", 0.6984], ["O", "6i", 0.1859, 0.8141, 0.7762]]}}, "values": {"formation_energy_eV_per_atom": -2.273, "energy_above_hull_meV_per_atom": 120, "cohesive_energy_eV_per_atom": 5.29, "band_gap_eV": 1.69, "gap_is_direct": true, "least_direct_gap_eV": 1.69, "density_g_per_cm3": 3.36, "volume_Å3_per_atom": 13.49, "magnetic_order": "none", "dimensions_of_bonding": 2, "is_polar": false, "nearest_neighbours_Å": {"H–P": 1.4, "P–O": 1.53, "Ce–O": 2.23}, "neighbours": {"Ce": "6 O at 2.23 Å [CeO₆ octahedron]", "H": "1 P at 1.40 Å", "P": "1 H at 1.40 Å and 3 O at 1.53 Å", "O": "1 P at 1.53 Å and 1 Ce at 2.23 Å"}, "lowest_mixture_of_other_formulas": [{"formula": "CePO4", "space_group": "P2_1/c", "share_of_atoms": 0.545, "formation_energy_eV_per_atom": -3.289, "structure_is_from": "the Materials Project"}, {"formula": "(H3PO4)2·H2O", "space_group": "P2_1/c", "share_of_atoms": 0.384, "formation_energy_eV_per_atom": -1.559, "structure_is_from": "the Materials Project"}, {"formula": "P15H", "space_group": "P-1", "share_of_atoms": 0.048, "formation_energy_eV_per_atom": -0.005, "structure_is_by_analogy": true}, {"formula": "PH3", "space_group": "Pnma", "share_of_atoms": 0.023, "formation_energy_eV_per_atom": -0.027, "structure_is_from": "our own calculations"}], "energy_above_that_mixture_meV_per_atom": 120}, "measured": ["Measured at 293 K: a = 5.686 Å and c = 5.610 Å (Byer and Villa, Acta Crystallographica E, 2017; COD 2242273). The relaxed volume is 5.5% smaller. In the measured cell, the relaxed fractional coordinates put every atom but H within 0.13 Å of its measured place, and every H within 0.20 Å. A measured place of H is often rough, above all where it was found with X-rays, which hardly see H and put it too near the atom that it is bonded to.", "Measured: volume 14.28 Å³/atom (293 K, diffraction)."], "notes_on_the_results": {"notes": ["DFT reaches this structure both by itself and after a learned potential has taken the relaxation's first steps. No distortion of lower symmetry was looked for, except any that an order of spins or orbitals brings, so the crystal may be unstable against one.", "Its volume ends 6% smaller and its cell's c ends 8% shorter than in the measured structure from which it began. The calculation leaves out thermal and zero-point expansion.", "Through its 6 O, Ce shares corners with 6 P. Through its 1 H and 3 O, P shares corners with 3 Ce.", "The strongest bonds, judged by their lengths, form layers, and the shortest contact between those is H–O at 3.01 Å. Between atoms other than H it is O–O at 3.29 Å.", "No moments survive from a start with parallel spins.", "The band gap is direct, at Γ. The conduction bands are as low at A, to within 0.01 eV."]}, "run_times": {"relaxation_and_ground_state": ["r²SCAN+rVV10 single point, 2 runs (11 atoms, 4×4×4 k-mesh, spin-polarised): 21 to 24 s each on 4 vCPUs (AMD EPYC).", "r²SCAN+rVV10 relaxation, 4 runs (11 atoms): from 13 s (80 k-points, 2 steps) to 1.9 min (4×4×4 k-mesh, 16 steps) on 4 vCPUs (AMD EPYC), summing to 3.0 min.", "r²SCAN+rVV10 relaxation (11 atoms, 336 k-points, 2 steps): 9 s on 16 vCPUs (AMD EPYC).", "r²SCAN+rVV10 single point with band energies, 2 runs (11 atoms, 80 k-points): 9 s (bands at 8 k-points) and 19 s (bands at 79 k-points) on 4 vCPUs (AMD EPYC).", "Together these used 19 vCPU-minutes."]}}